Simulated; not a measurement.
{"material": "amorphous In₀.₈Nb₀.₂O₁.₇ on Si", "family": "amorphous insulators on silicon, germanium and other cubic channels", "design": {"channel": "Si", "host": "In", "guest": "Nb", "share": 0.2, "nitrogen": 0}, "what": "one cell of amorphous In₀.₈Nb₀.₂O₁.₇", "formula": "In32Nb8O68", "method": "Quenched from the melt with the learned potential PET-MAD, which also gave the vibrations, and relaxed with its cell in r²SCAN (our DFT code). The gap with vibrations is from one snapshot, so its difference from the gap at rest is noisy. A gap is at Γ. It passes over one filled level for every 20 anions, and up to as many empty ones that are spread over fewer than ten atoms. The optical permittivity is from r²SCAN in VASP.", "check_against_measurements": {"summary": "This method failed its check, against internal photoemission from one group on 12 channels and photoemission from seven groups on silicon. Between channels, a change in the insulator's conduction edge over the channel's valence edge was 0.68 eV off (root mean square), where 0.5 was allowed and predicting no change gives 0.70. A change of insulator was 0.69 eV off for electrons, against 0.64, and 0.87 for holes, against 0.92. Without silica, both were about twice as far off as predicting no change. Against internal photoemission, the conduction edges of insulators other than silica lay 0.5 eV too low on silicon, on average, and 0.5 eV too high on germanium. Barriers for holes were 0.7 eV too high on average, and Al₂O₃'s and HfO₂'s on silicon 0.9 to 2.3 eV too high. Nine of the alloy channels weren't compared, SiGe among them. The channel's gap, which the barrier for electrons subtracts, is unchecked, as are the density, the permittivity and the bonds.", "properties": {}}, "caveats": ["By our own rule, a cell is partly crystallised if its cations' strongest Bragg peak is over half a perfect crystal's. Glassy ones have 0.15 to 0.4 of it, and some lie between.", "The hybrid's gaps of these glasses can miss those of real films by about 2 eV either way. Silica's is 9.9 eV against a measured 8.9 (Afanas'ev and Stesmans, 2000)."], "quench_ps": 14.7, "partly_crystallised": false, "density_g_cm3": 6.153, "optical_permittivity_zz": 4.286, "gap_ev": {"r2scan": 2.058, "hse06": 3.078, "dielectric_dependent_pbe0": 3.657, "dielectric_dependent_pbe0_with_vibrations": 3.411}, "cations": {"In": {"anions_around": 5.281, "median_bond_angstrom": 2.134}, "Nb": {"anions_around": 5.75, "median_bond_angstrom": 1.96}}, "largest_force_left_ev_angstrom": 0.045, "structure_from_learned_potential": {"lattice_angstrom": [[11.4, 0.0, 0.0], [0.0, 11.4, 0.0], [0.0, 0.0, 11.4]], "sites_fractional": [["In", 0.8349, 0.8176, 0.4015], ["In", 0.4226, 0.5961, 0.4011], ["In", 0.8474, 0.1452, 0.8361], ["O", 0.5373, 0.6649, 0.022], ["In", 0.4432, 0.0112, 0.972], ["O", 0.076, 0.4681, 0.9212], ["In", 0.2403, 0.3884, 0.9703], ["Nb", 0.0762, 0.6161, 0.8575], ["O", 0.6074, 0.8572, 0.5981], ["O", 0.5556, 0.5735, 0.278], ["O", 0.2534, 0.3113, 0.1436], ["In", 0.2752, 0.8958, 0.7551], ["O", 0.7043, 0.4275, 0.6402], ["O", 0.7006, 0.28, 0.8238], ["O", 0.7455, 0.7584, 0.0965], ["O", 0.1585, 0.2316, 0.613], ["Nb", 0.6367, 0.934, 0.7472], ["O", 0.1507, 0.2165, 0.9668], ["In", 0.3611, 0.6992, 0.9998], ["In", 0.2012, 0.3873, 0.3085], ["In", 0.5513, 0.9047, 0.4355], ["In", 0.8887, 0.1302, 0.1499], ["O", 0.8143, 0.8683, 0.7663], ["O", 0.9298, 0.6203, 0.7522], ["Nb", 0.6242, 0.2395, 0.9797], ["O", 0.3097, 0.0546, 0.0983], ["O", 0.813, 0.4882, 0.162], ["In", 0.3194, 0.4883, 0.7008], ["In", 0.998, 0.3047, 0.5599], ["O", 0.8527, 0.9473, 0.9967], ["O", 0.3762, 0.4668, 0.524], ["O", 0.601, 0.3875, 0.0448], ["O", 0.6678, 0.8109, 0.3314], ["O", 0.1013, 0.8319, 0.1032], ["O", 0.2445, 0.9715, 0.5685], ["Nb", 0.7437, 0.532, 0.5154], ["O", 0.4875, 0.002, 0.7455], ["In", 0.5743, 0.7266, 0.1886], ["O", 0.1786, 0.632, 0.4462], ["In", 0.1874, 0.1099, 0.4674], ["In", 0.7931, 0.7094, 0.8527], ["O", 0.816, 0.2216, 0.295], ["O", 0.6314, 0.9875, 0.9269], ["O", 0.9235, 0.0038, 0.294], ["O", 0.9481, 0.704, 0.9628], ["In", 0.9075, 0.6491, 0.1348], ["In", 0.2366, 0.7988, 0.5049], ["O", 0.1553, 0.569, 0.709], ["O", 0.264, 0.0708, 0.8083], ["O", 0.287, 0.3297, 0.7919], ["O", 0.8464, 0.6636, 0.4997], ["In", 0.5923, 0.1259, 0.278], ["O", 0.7927, 0.1932, 0.0068], ["O", 0.0062, 0.142, 0.4603], ["O", 0.0478, 0.3926, 0.4013], ["O", 0.819, 0.226, 0.5436], ["O", 0.8615, 0.9562, 0.5169], ["O", 0.1864, 0.8478, 0.322], ["O", 0.9493, 0.2868, 0.7606], ["O", 0.0304, 0.2533, 0.1826], ["O", 0.562, 0.1555, 0.1032], ["In", 0.9305, 0.3931, 0.2635], ["O", 0.0492, 0.7974, 0.5531], ["O", 0.3668, 0.5121, 0.9536], ["In", 0.392, 0.1764, 0.7419], ["In", 0.5553, 0.5228, 0.9154], ["In", 0.6695, 0.2434, 0.6444], ["O", 0.1641, 0.0606, 0.2749], ["O", 0.4107, 0.778, 0.4171], ["O", 0.9532, 0.7778, 0.2692], ["O", 0.3595, 0.8623, 0.9152], ["O", 0.5977, 0.6105, 0.5196], ["O", 0.3091, 0.5228, 0.2742], ["In", 0.0254, 0.9017, 0.9476], ["In", 0.6489, 0.4311, 0.2277], ["In", 0.0312, 0.6149, 0.5636], ["Nb", 0.8441, 0.106, 0.4286], ["O", 0.4492, 0.0222, 0.3398], ["O", 0.34, 0.7509, 0.6602], ["O", 0.7253, 0.075, 0.7139], ["O", 0.2839, 0.2439, 0.3885], ["O", 0.1912, 0.6775, 0.9456], ["O", 0.6746, 0.0623, 0.4292], ["O", 0.7607, 0.4446, 0.3843], ["O", 0.0439, 0.0413, 0.0856], ["O", 0.4853, 0.5436, 0.7471], ["In", 0.35, 0.9194, 0.2269], ["In", 0.1842, 0.6608, 0.2574], ["In", 0.9654, 0.9033, 0.671], ["Nb", 0.1746, 0.163, 0.1247], ["O", 0.0967, 0.8313, 0.7957], ["O", 0.5284, 0.9003, 0.1222], ["O", 0.6161, 0.7715, 0.8088], ["O", 0.4838, 0.1901, 0.9004], ["O", 0.7282, 0.0232, 0.1854], ["O", 0.9192, 0.4678, 0.5863], ["In", 0.8475, 0.442, 0.7689], ["In", 0.5165, 0.7019, 0.6639], ["O", 0.5563, 0.3012, 0.3217], ["O", 0.7365, 0.5383, 0.8772], ["In", 0.435, 0.3103, 0.4546], ["Nb", 0.7068, 0.9195, 0.0648], ["In", 0.123, 0.1902, 0.7866], ["Nb", 0.06, 0.919, 0.2333], ["O", 0.0509, 0.5481, 0.1993], ["O", 0.3398, 0.744, 0.1772], ["O", 0.4955, 0.2286, 0.6039], ["O", 0.996, 0.0465, 0.8007]]}, "structure_after_r2scan": {"lattice_angstrom": [[10.905, 0.271, 0.061], [0.271, 11.559, 0.212], [0.061, 0.212, 11.798]], "sites_fractional": [["In", 0.8772, 0.8141, 0.4128], ["In", 0.4207, 0.5927, 0.4046], ["In", 0.8425, 0.107, 0.869], ["O", 0.5565, 0.6354, 0.034], ["In", 0.4172, 0.0128, 0.9742], ["O", 0.07, 0.4756, 0.8841], ["In", 0.2412, 0.3788, 0.9488], ["Nb", 0.0972, 0.6344, 0.837], ["O", 0.6167, 0.8666, 0.5968], ["O", 0.5689, 0.5592, 0.299], ["O", 0.2437, 0.2995, 0.1416], ["In", 0.2889, 0.9063, 0.7524], ["O", 0.7285, 0.4481, 0.6694], ["O", 0.6152, 0.3237, 0.8564], ["O", 0.7687, 0.7663, 0.0865], ["O", 0.1039, 0.2175, 0.6015], ["Nb", 0.6392, 0.9385, 0.7417], ["O", 0.1453, 0.2224, 0.9541], ["In", 0.3785, 0.6932, 0.0112], ["In", 0.2394, 0.3631, 0.305], ["In", 0.5722, 0.8834, 0.424], ["In", 0.863, 0.1478, 0.1583], ["O", 0.8231, 0.8769, 0.753], ["O", 0.9405, 0.6339, 0.7357], ["Nb", 0.5894, 0.2425, 0.0021], ["O", 0.2813, 0.0318, 0.101], ["O", 0.7935, 0.5167, 0.1891], ["In", 0.342, 0.4816, 0.6968], ["In", 0.9793, 0.3208, 0.5065], ["O", 0.8433, 0.9526, 0.9763], ["O", 0.3908, 0.4605, 0.5278], ["O", 0.5926, 0.3632, 0.095], ["O", 0.7076, 0.7923, 0.3349], ["O", 0.0733, 0.8424, 0.0951], ["O", 0.1797, 0.9701, 0.5741], ["Nb", 0.7515, 0.5316, 0.529], ["O", 0.4773, 0.0023, 0.7315], ["In", 0.643, 0.6763, 0.1904], ["O", 0.2008, 0.643, 0.4474], ["In", 0.16, 0.1102, 0.4604], ["In", 0.7995, 0.7136, 0.8416], ["O", 0.7582, 0.2175, 0.289], ["O", 0.6091, 0.9739, 0.925], ["O", 0.9228, 0.9816, 0.3083], ["O", 0.9635, 0.7175, 0.9374], ["In", 0.946, 0.6992, 0.1164], ["In", 0.2363, 0.8126, 0.4957], ["O", 0.1827, 0.5916, 0.6971], ["O", 0.2561, 0.0769, 0.7965], ["O", 0.273, 0.3307, 0.7688], ["O", 0.8639, 0.644, 0.486], ["In", 0.5771, 0.1239, 0.2728], ["O", 0.7599, 0.1891, 0.007], ["O", 0.9806, 0.173, 0.4088], ["O", 0.0607, 0.4093, 0.3647], ["O", 0.7984, 0.2213, 0.5517], ["O", 0.8694, 0.975, 0.5275], ["O", 0.1957, 0.8839, 0.325], ["O", 0.9008, 0.2691, 0.7887], ["O", 0.9973, 0.27, 0.1493], ["O", 0.535, 0.1167, 0.1006], ["In", 0.9585, 0.4293, 0.2159], ["O", 0.0315, 0.7944, 0.535], ["O", 0.3848, 0.4786, 0.9611], ["In", 0.3997, 0.1807, 0.7541], ["In", 0.574, 0.5048, 0.9146], ["In", 0.6955, 0.2726, 0.697], ["O", 0.142, 0.0919, 0.2677], ["O", 0.4162, 0.7763, 0.4016], ["O", 0.0009, 0.7648, 0.2791], ["O", 0.3565, 0.8585, 0.9181], ["O", 0.6005, 0.6176, 0.5298], ["O", 0.3138, 0.5161, 0.2811], ["In", 0.0282, 0.9003, 0.9334], ["In", 0.6606, 0.4014, 0.2636], ["In", 0.0461, 0.6133, 0.5634], ["Nb", 0.8213, 0.11, 0.4435], ["O", 0.4525, 0.0023, 0.3315], ["O", 0.3509, 0.7844, 0.6399], ["O", 0.7092, 0.0918, 0.7466], ["O", 0.2887, 0.2319, 0.4213], ["O", 0.2162, 0.6574, 0.9354], ["O", 0.6634, 0.0505, 0.4221], ["O", 0.7595, 0.4226, 0.4231], ["O", 0.0211, 0.055, 0.0911], ["O", 0.4842, 0.5657, 0.7614], ["In", 0.3703, 0.8881, 0.2319], ["In", 0.1765, 0.6514, 0.267], ["In", 0.9907, 0.9138, 0.6624], ["Nb", 0.1605, 0.1635, 0.1129], ["O", 0.1126, 0.8235, 0.786], ["O", 0.5419, 0.8578, 0.1326], ["O", 0.6181, 0.7788, 0.8058], ["O", 0.4375, 0.1891, 0.9241], ["O", 0.7322, 0.0139, 0.1799], ["O", 0.9498, 0.462, 0.6002], ["In", 0.8928, 0.4523, 0.7855], ["In", 0.5246, 0.7111, 0.666], ["O", 0.5202, 0.2926, 0.3245], ["O", 0.761, 0.5422, 0.8859], ["In", 0.4483, 0.2951, 0.4824], ["Nb", 0.6899, 0.9221, 0.0645], ["In", 0.1033, 0.1972, 0.7756], ["Nb", 0.0638, 0.9378, 0.2289], ["O", 0.0665, 0.5624, 0.1552], ["O", 0.3102, 0.7371, 0.1697], ["O", 0.5172, 0.2484, 0.6354], ["O", 0.0063, 0.038, 0.8044]]}, "run_times": ["r²SCAN and HSE06 on the channel's crystal in our DFT code (8 atoms): 26 s on 16 vCPUs (Intel Xeon).", "melt, quench and vibrations of the glass with PET-MAD, 6 runs (108 atoms): 2,076 to 2,560 s each on 4 vCPUs (AMD EPYC).", "r²SCAN relaxation of the glass in our DFT code, 6 runs (108 atoms): 312 to 765 s each on 16 vCPUs (AMD EPYC, Intel Xeon).", "levels of the glass in our DFT code, once with HSE06 and twice with dielectric-dependent PBE0, 6 runs (108 atoms): 258 to 495 s each on 16 vCPUs (AMD EPYC).", "melt and quench of the insulator on the channel with PET-MAD, 10 runs (228 atoms): 718 to 1,462 s each on 16 vCPUs (AMD EPYC, Intel Xeon).", "r²SCAN relaxation of the stack in our DFT code, 10 runs (228 atoms): 144 to 581 s each on 16 vCPUs (AMD EPYC, Intel Xeon)."]}